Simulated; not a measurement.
{"formula": "VMnIr2", "space_group": "Pmm2", "property": "electric field gradients and quadrupole couplings", "method": {"name": "r²SCAN", "program": "dft", "known_error": "These runs use the DFT code's usual PAW data, as the ground state did."}, "notes": ["The gradients are for atoms at rest. Vzz is the tensor's principal value of largest size. A coupling is the size of eQVzz/h, for the isotope's tabulated quadrupole moment Q (Stone, IAEA, INDC(NDS)-0833, 2021). A site's number counts its element's sites in the structure's order.", "Spin–orbit coupling is left out, which can move the gradients at and beside Ir. In our tests it moved some heavy elements' by next to nothing, and Bi's in Bi₂Se₃ by over half.", "The gradients are those of the magnetic state, whose order, uneven filling of the orbitals or slight distortion can give a site a gradient or an asymmetry that the structure's symmetry forbids. Where it makes a site's atoms differ, the largest is given. An NQR line leaves out the hyperfine field of that order, which would split it.", "The remaining notes are on the crystal's structure and ground state.", "r²SCAN can give a metal moments that are too large, or that the real one lacks, and can choose the wrong order."], "caution": "Some of these results are doubtful; see the notes after them.", "structure": {"cell": {"a": 2.737, "b": 4.335, "c": 4.58}, "sites": [["V", "1a", 0, 0, 0], ["Mn", "1b", 0, 0.5, 0.3617], ["Ir", "1c", 0.5, 0, 0.4839], ["Ir", "1d", 0.5, 0.5, 0.8602]], "relaxed_in": "r²SCAN", "starting_structure": "a calculated one from the Open Quantum Materials Database"}, "values": {"sites": {"V": {"Vzz_1e21_V_per_m2": -2.75, "asymmetry": 0.31, "isotope": "51V", "quadrupole_coupling_size_MHz": 3.45, "highest_NQR_line_MHz": 0.733}, "Mn": {"Vzz_1e21_V_per_m2": -2.22, "asymmetry": 0.72, "isotope": "55Mn", "quadrupole_coupling_size_MHz": 17.7, "highest_NQR_line_MHz": 4.9}, "Ir1": {"Vzz_1e21_V_per_m2": -10.9, "asymmetry": 0.31, "Vzz_axis": "along a (towards a neighbouring Ir)", "isotope": "191Ir", "quadrupole_coupling_size_MHz": 216, "highest_NQR_line_MHz": 110}, "Ir2": {"Vzz_1e21_V_per_m2": 10.8, "asymmetry": 0.17, "Vzz_axis": "along c", "isotope": "191Ir", "quadrupole_coupling_size_MHz": 214, "highest_NQR_line_MHz": 107}}}, "ground_state": {"method": "r²SCAN", "program": "dft", "energy_above_hull_meV_per_atom": 70, "magnetic_order": "antiferromagnetic"}, "notes_on_the_results": {"notes": ["By Löwdin's projections in the DFT code, Ir1's d orbitals hold 8.00 electrons, and dxy + dx²−y² − (dxz + dyz)/2 − dz² is +0.03, with z along the axis of Vzz; Ir2's d orbitals hold 8.00 electrons, and dxy + dx²−y² − (dxz + dyz)/2 − dz² is −0.06, with z along the axis of Vzz. These counts move charge from anions to cations, so they compare only between sites with like neighbours, and to about 0.03 electron. A positive imbalance makes Vzz more positive, but uneven p orbitals, which aren't counted, often outweigh it.", "The gradient at Ir1 and Ir2 is less sure than the known error says.", "At V and Mn, a coarser mesh of k-points may change the gradient by up to a quarter, or by 0.04 × 10²¹ V/m² where it is small."]}, "run_times": {"this_property": ["r²SCAN single point with electric field gradients (8 atoms, 16×16×16 k-mesh, spin-polarised): 4.0 min on 16 vCPUs (Intel Xeon).", "r²SCAN single point with electric field gradients on a coarser k-mesh as a check (8 atoms, 1,920 k-points, spin-polarised): 1.7 min on 16 vCPUs (Intel Xeon).", "r²SCAN single point (8 atoms, 2,048 k-points, spin-polarised): 69 s on 16 vCPUs (Intel Xeon).", "Together these used 1.8 vCPU-hours."]}}